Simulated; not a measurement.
{"formula": "ZnRu2O6", "space_group": "P321", "property": "electronic permittivity and Born charges", "method": {"name": "HSE06 perturbation theory, with the ions held, on the structure from r²SCAN, in its magnetic order", "program": "dft", "known_error": "In our tests of HSE06 on 15 magnetic insulators, beside four in which it gave no value or didn't finish, the electronic permittivity was typically 6% from the measured one, and no crystal's mean error was much over 10%, except in two compounds of Eu, whose values were 20 and 51% too high, but no tested crystal had a moment on a 4d or 5d metal."}, "notes": ["HSE06, or a U, can also open a gap in a crystal that is really a metal, and an insulator's response then doesn't apply to it.", "The indices and the reflectance, at normal incidence, hold well below the gap and above the vibrations, and the polarisability is by Clausius and Mossotti's relation. A single permittivity is a mean over directions, and the single index and the reflectance follow from the mean electronic permittivity. The principal indices are listed lowest first, and the birefringence is their spread.", "Tensors have x along a and y in the plane of a and b, and a Born tensor is that of the atom at its site's listed position, with a row for each direction of the field. An element's sites are numbered in the structure's order.", "The structure's stability wasn't tested in HSE06.", "The remaining notes are on the crystal's structure and ground state.", "Without a U, r²SCAN can turn an insulating oxide or halide with moments into a metal.", "r²SCAN can give a metal moments that are too large, or that the real one lacks, and can choose the wrong order."], "caution": "Some of these results are doubtful; see the notes after them.", "structure": {"cell": {"a": 8.578, "c": 4.321}, "sites": [["Zn", "1a", 0, 0, 0], ["Zn", "2d", "1/3", "2/3", 0.4996], ["Ru", "3e", 0.654, 0, 0], ["Ru", "3f", 0.3202, 0, 0.5], ["O", "6g", 0.1023, 0.5439, 0.7496], ["O", "6g", 0.1105, 0.8797, 0.7548], ["O", "6g", 0.2155, 0.7805, 0.254]], "relaxed_in": "r²SCAN", "starting_structure": "a calculated one from the Alexandria database"}, "values": {"electronic_permittivity": 13.2, "refractive_index": 3.64, "principal_refractive_indices": [3.501, 3.501, 3.897], "birefringence": 0.396, "reflectance_below_the_gap": 0.323, "electronic_polarisability_Å3_per_formula_unit": 17.6, "electronic_permittivity_tensor": [[12.3, 0, 0], [0, 12.3, 0], [0, 0, 15.2]], "born_charges_e": [{"site": "Zn1", "mean": 2.88, "tensor": [[2.95, 0, 0], [0, 2.95, 0], [0, 0, 2.74]]}, {"site": "Zn2", "mean": 2.8, "tensor": [[2.98, 0.31, 0], [-0.31, 2.98, 0], [0, 0, 2.43]]}, {"site": "Ru1", "mean": 9.09, "tensor": [[8.02, 0, 0], [0, 8.47, 0.3], [0, -0.47, 10.77]]}, {"site": "Ru2", "mean": 9.14, "tensor": [[8.3, 0, 0], [0, 8.46, 0.64], [0, -0.22, 10.65]]}, {"site": "O1", "mean": -3.48, "tensor": [[-2.8, 1.4, 1.78], [1.24, -3.71, -1.62], [2.11, -2.64, -3.94]]}, {"site": "O2", "mean": -3.49, "tensor": [[-2.58, -1.44, 1.52], [-1.12, -3.86, 1.76], [1.91, 2.82, -4.04]]}, {"site": "O3", "mean": -3.55, "tensor": [[-2.39, -1.25, -1.2], [-1.06, -4.26, -2.01], [-1.71, -2.97, -4.0]]}]}, "ground_state": {"method": "r²SCAN", "program": "dft", "energy_above_hull_meV_per_atom": 45, "magnetic_order": "ferrimagnetic"}, "notes_on_the_results": {"notes": ["The crystal has no gap in r²SCAN, and a separate run found one of 0.94 eV in HSE06.", "Where the gap without exact exchange is narrow or closed, as it is here, HSE06's electronic permittivity can be far off.", "The remaining notes are on the crystal's structure and ground state.", "The crystal lies 45 meV per atom above another structure of this formula, one built by analogy with a form of MgRu₂O₆, in space group P4_2/mnm.", "Its opposed Ru moments are equal, as in an antiferromagnet, and it counts as ferrimagnetic only because no symmetry relates their sites.", "The ground state leaves out spin–orbit coupling, which is strong on Ru, and can change or remove the moments, and with them the order and any gap."]}, "run_times": {"this_property": ["HSE06 single point (27 atoms, 36 k-points, spin-polarised): 2.0 min on 16 vCPUs (Intel Xeon).", "HSE06 DFPT permittivity and Born charges with their ground state (27 atoms, 36 k-points, further k-points of its own for the field's response, spin-polarised): 20 min on 32 vCPUs (Intel Xeon).", "Together these used 11 vCPU-hours."]}}